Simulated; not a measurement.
{"formula": "MgCo4Ga3", "space_group": "R-3m", "property": "magnetic ground state among collinear orders", "method": {"name": "r²SCAN", "program": "dft", "known_error": "On metals of V to Ni other than oxides and halides in our tests, it told rightly whether a magnet has a net moment or is an antiferromagnet in 82 of 96, made strong magnets' net moments 14% too large on average, and gave moments to 13 of 22 that have no magnetic order. Its competing phases and elements may have used any of our builds. Put on one zero, their energies agreed within 0.13 meV per atom in nine of ten, but about one magnetic run in fifty ended in another state."}, "notes": ["The moments are spins alone, and a site's is that within a sphere whose radius is about 0.4 of its atom's shortest bond.", "A label such as Co1 counts that element's sites, in the structure's order.", "r²SCAN puts the magnetic metals Cr, Fe and Co too low in energy beside many of their compounds, so one that has been made can seem unstable, most of all where that element is among its competing phases.", "Plain r²SCAN's moments in the antiferromagnetic metals that we tested were about right where the measured ones are large, but 1 to 2 μB too high where those are about 2 μB or less. Plain r²SCAN also gives moments, small or large, to many metals that have no magnetic order."], "caution": "Some of these results are doubtful; see the notes after them.", "values": {"magnetic_order": "antiferromagnetic", "kind_of_order_is_decided_in_this_method": true, "net_moment_μB_per_formula_unit": 0.0, "site_moments_μB": {"Co1": [0.94, -0.94], "Co2": [1.0, -1.0]}, "list_of_orders": [{"order": "the ground state's order (spins opposed in 2/3 of the Co1–Co1 pairs at 2.79 Å, 2/3 of the Co1–Co2 pairs at 2.87 Å and 2/3 of the Co2–Co2 pairs at 2.95 Å)", "energy_meV_per_magnetic_atom": -15.7}, {"order": "spins opposed in 2/3 of the Co1–Co1 pairs at 2.79 Å, 2/3 of the Co1–Co2 pairs at 2.87 Å and 1/3 of the Co2–Co2 pairs at 2.95 Å (0.6 μB on Co)", "energy_meV_per_magnetic_atom": -5.5}, {"order": "spins opposed in 1/3 of the Co1–Co1 pairs at 2.79 Å, 2/3 of the Co1–Co2 pairs at 2.87 Å and 2/3 of the Co2–Co2 pairs at 2.95 Å (0.4 to 0.7 μB on Co)", "energy_meV_per_magnetic_atom": -5.3}, {"order": "spins opposed in none of the Co1–Co1 pairs at 2.79 Å, all of the Co1–Co2 pairs at 2.87 Å and none of the Co2–Co2 pairs at 2.95 Å (0.3 μB on Co)", "energy_meV_per_magnetic_atom": 0}, {"order": "spins opposed in all of the Co1–Co1 pairs at 2.79 Å (0.2 μB on only half of the Co)", "energy_meV_per_magnetic_atom": 0.1}]}, "structure": {"cell": {"a": 4.09, "c": 20.033}, "sites": [["Mg", "3a", 0, 0, 0], ["Co", "6c", 0, 0, 0.1285], ["Co", "6c", 0, 0, 0.3789], ["Ga", "3b", 0, 0, 0.5], ["Ga", "6c", 0, 0, 0.2531]], "relaxed_in": "r²SCAN", "starting_structure": "a calculated one from the Alexandria database"}, "ground_state": {"method": "r²SCAN", "program": "dft", "energy_above_hull_meV_per_atom": 46}, "notes_on_the_results": {"notes": ["By their coarse meshes of k-points, the list's energies can be several meV off.", "Spins are opposed in 2/3 of the Co1–Co1 pairs at 2.81 Å and in 2/3 of the Co1–Co2 pairs at 2.89 Å. The spins form alternating (110) layers, 2.0 Å apart.", "This is the lowest state found from 19 collinear starts. The list's distances and energies, per Co, are from rougher runs with fewer k-points, on the structure relaxed from parallel spins. With the two compared states relaxed and with the full k-points, this state lies 31 meV per Co below the state that parallel spins led to. Some spins of a parallel start turned over by themselves, so there is no relaxed parallel state to compare with. The list leaves out further states, from −2.8 up.", "In its magnetic order, a distortion strains the crystal by up to 2.7%, which is averaged out in the structure that is given."]}}